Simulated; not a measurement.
{"formula": "CoSeCl", "space_group": "P2_1/m", "property": "relaxed structure and formation energy", "method": {"name": "r²SCAN+rVV10", "program": "dft", "known_error": "On layered crystals in our tests, it missed measured formation enthalpies by 0.08 eV per atom and volumes by 1.9% on average. Its competing phases and elements may have used any of our builds. Put on one zero, their energies agreed within 0.13 meV per atom in nine of ten, but about one magnetic run in fifty ended in another state."}, "notes": ["A learned potential took the relaxation's first steps, and DFT finished it. No distortion of lower symmetry was looked for, except any that an order of spins or orbitals brings, so the crystal may be unstable against one.", "The hull is built from a list of measured and predicted phases of these elements, in the same method. Most of those were relaxed by a learned potential and then loosely by DFT, which in a few left the potential's cell as it was.", "In our tests the cohesive energies of 22 transition metals missed by 0.4 eV per atom on average, and a compound carries its elements' errors in proportion."], "caution": "Some of these results are doubtful; see the notes after them.", "values": {"formation_energy_eV_per_atom": -0.647, "energy_above_hull_meV_per_atom": 71, "cohesive_energy_eV_per_atom": 3.65, "band_gap_eV": 1.03, "gap_is_direct": true, "least_direct_gap_eV": 1.03, "density_g_per_cm3": 5.06, "volume_Å3_per_atom": 18.95, "magnetic_order": "none", "dimensions_of_bonding": 2, "is_polar": false, "nearest_neighbours_Å": {"Co–Se": 2.31, "Co–Cl": 2.35}, "neighbours": {"Co": "3 Se at 2.31 Å and 3 Cl (1 at 2.35 and 2 at 2.36 Å) [CoSe₃Cl₃ octahedron, angles 85 to 95°]", "Se": "3 Co at 2.31 Å", "Cl": "3 Co (1 at 2.35 and 2 at 2.36 Å)"}, "shortest_distances_of_other_pairs_Å": {"Co–Co": 3.34}, "lowest_mixture_of_other_formulas": [{"formula": "CoCl2", "space_group": "R-3m", "share_of_atoms": 0.5, "formation_energy_eV_per_atom": -1.074, "structure_is_from": "the Materials Project"}, {"formula": "CoSe2", "space_group": "Pnnm", "share_of_atoms": 0.5, "formation_energy_eV_per_atom": -0.363, "structure_is_from": "the Materials Project"}], "energy_above_that_mixture_meV_per_atom": 71}, "structure": {"cell": {"a": 5.987, "b": 3.339, "c": 7.01, "beta": 125.75}, "sites": [["Co", "2e", 0.2503, 0.25, 0.0011], ["Se", "2e", 0.7751, 0.25, 0.7843], ["Cl", "2e", 0.7329, 0.25, 0.2281]], "relaxed_in": "r²SCAN+rVV10", "before_relaxation": {"source": "a calculated one from the Alexandria database", "space_group": "P2_1/m", "cell": {"a": 6.097, "b": 3.378, "c": 7.032, "beta": 108.59}, "sites": [["Co", "2e", 0.2491, 0.25, 0.0021], ["Se", "2e", 0.8581, 0.25, 0.8206], ["Cl", "2e", 0.647, 0.25, 0.196]]}}, "notes_on_the_results": {"notes": ["The crystal's relaxation moved far from the starting structure.", "Through its 3 Se and 3 Cl, Co shares edges with 6 Co.", "The strongest bonds, judged by their lengths, form layers, and the shortest contact between those is Cl–Cl at 3.65 Å.", "The formation energy is relative to ferromagnetic fcc Co (lower in r²SCAN+rVV10 than its usual form), trigonal Se and Cl₂ molecules.", "Another structure of this formula, one from OQMD in space group C2/m, lies 1 meV per atom above the crystal, which counts as a tie, and has nearly the same volume.", "No lower state came from starting with parallel or opposed spins.", "The band gap is direct, at the zone-boundary point k = (0.5, 0, 0). Here k is in the reciprocal axes of the conventional cell.", "At its size, the gap in r²SCAN+rVV10 is typically 20 to 40% too narrow, by our tests, and can be under half the real one."]}, "run_times": {"relaxation_and_ground_state": ["The learned potential PET-OMat, first guess at the structure, which DFT may not use (6 atoms): 8 s on 4 vCPUs (AMD EPYC).", "r²SCAN+rVV10 single point, 7 runs (6 atoms): from 7 s (54 k-points, light settings) to 30 s (240 k-points, spin-polarised, light settings) on 4 vCPUs (Intel Xeon), summing to 2.4 min.", "r²SCAN+rVV10 single point, 3 runs (12 atoms, 120 k-points, spin-polarised, light settings): 8 to 22 s each on 16 vCPUs (Intel Xeon), summing to 41 s.", "r²SCAN+rVV10 relaxation, 2 runs (6 atoms): 11 s (80 k-points, 4 steps) and 15 s (72 k-points, 10 steps) on 4 vCPUs (Intel Xeon).", "r²SCAN+rVV10 relaxation (6 atoms, 336 k-points, 3 steps): 11 s on 16 vCPUs (Intel Xeon).", "r²SCAN+rVV10 single point with band energies, 3 runs (6 atoms, 80 k-points): from 6 s (bands at 22 k-points) to 15 s (bands at 162 k-points) on 4 vCPUs (Intel Xeon), summing to 32 s.", "Together these used 28 vCPU-minutes."]}}